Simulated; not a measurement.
{"formula": "CaMn4Si5O15", "space_group": "P-1", "property": "electric field gradients and quadrupole couplings", "method": {"name": "r²SCAN+U (U = 1.7 eV on Mn)", "program": "dft", "known_error": "In our tests on 74 crystals, none a known magnet or with a U, 83 quadrupole couplings lay typically 10% from the measured ones, but small ones can be far off, and in four salts with nearly degenerate d orbitals Fe's Mössbauer splittings were mostly 1.6 to 3 times too large."}, "notes": ["The gradients are for atoms at rest. Vzz is the tensor's principal value of largest size. A coupling is the size of eQVzz/h, for the isotope's tabulated quadrupole moment Q (Stone, IAEA, INDC(NDS)-0833, 2021). A site's number counts its element's sites in the structure's order.", "The gradients are those of the magnetic state, whose order, uneven filling of the orbitals or slight distortion can give a site a gradient or an asymmetry that the structure's symmetry forbids. Where it makes a site's atoms differ, the largest is given. An NQR line leaves out the hyperfine field of that order, which would split it.", "The remaining notes are on the crystal's structure and ground state.", "In our tests on oxides of divalent Mn or Ni, the gap in r²SCAN with a U was mostly too narrow, by up to 1.8 eV.", "r²SCAN+U can choose the wrong magnetic order, or give one to a crystal that really has none."], "caution": "Some of these results are doubtful; see the notes after them.", "values": {"sites": {"Ca": {"Vzz_1e21_V_per_m2": -3.49, "asymmetry": 0.5, "isotope": "43Ca", "quadrupole_coupling_size_MHz": 3.44, "highest_NQR_line_MHz": 0.718}, "Mn1": {"Vzz_1e21_V_per_m2": 7.33, "asymmetry": 0.75, "Vzz_axis": "at 88° to its shortest bond (to O)", "isotope": "55Mn", "quadrupole_coupling_size_MHz": 58.5, "highest_NQR_line_MHz": 16.1}, "Mn2": {"Vzz_1e21_V_per_m2": -2.34, "asymmetry": 0.39, "isotope": "55Mn", "quadrupole_coupling_size_MHz": 18.7, "highest_NQR_line_MHz": 5.44}, "Mn3": {"Vzz_1e21_V_per_m2": 2.58, "asymmetry": 0.99, "isotope": "55Mn", "quadrupole_coupling_size_MHz": 20.6, "highest_NQR_line_MHz": 5.46}, "Mn4": {"Vzz_1e21_V_per_m2": 4.13, "asymmetry": 0.7, "Vzz_axis": "at 84° to its shortest bond (to O)", "isotope": "55Mn", "quadrupole_coupling_size_MHz": 33.0, "highest_NQR_line_MHz": 9.16}, "Si1": {"Vzz_1e21_V_per_m2": -4.16, "asymmetry": 0.44}, "Si2": {"Vzz_1e21_V_per_m2": -4.11, "asymmetry": 0.59}, "Si3": {"Vzz_1e21_V_per_m2": -3.15, "asymmetry": 0.6}, "Si4": {"Vzz_1e21_V_per_m2": -2.44, "asymmetry": 0.7}, "Si5": {"Vzz_1e21_V_per_m2": -3.61, "asymmetry": 0.68}, "O1": {"Vzz_1e21_V_per_m2": -7.56, "asymmetry": 0.9, "isotope": "17O", "quadrupole_coupling_size_MHz": 4.68, "highest_NQR_line_MHz": 1.26}, "O2": {"Vzz_1e21_V_per_m2": 8.17, "asymmetry": 0.55, "isotope": "17O", "quadrupole_coupling_size_MHz": 5.05, "highest_NQR_line_MHz": 1.44}, "O3": {"Vzz_1e21_V_per_m2": 5.45, "asymmetry": 0.35, "isotope": "17O", "quadrupole_coupling_size_MHz": 3.37, "highest_NQR_line_MHz": 0.988}, "O4": {"Vzz_1e21_V_per_m2": 7.81, "asymmetry": 0.43, "isotope": "17O", "quadrupole_coupling_size_MHz": 4.83, "highest_NQR_line_MHz": 1.4}, "O5": {"Vzz_1e21_V_per_m2": 5.25, "asymmetry": 0.62, "isotope": "17O", "quadrupole_coupling_size_MHz": 3.25, "highest_NQR_line_MHz": 0.916}, "O6": {"Vzz_1e21_V_per_m2": 7.68, "asymmetry": 0.22, "isotope": "17O", "quadrupole_coupling_size_MHz": 4.76, "highest_NQR_line_MHz": 1.41}, "O7": {"Vzz_1e21_V_per_m2": 7.48, "asymmetry": 0.7, "isotope": "17O", "quadrupole_coupling_size_MHz": 4.63, "highest_NQR_line_MHz": 1.29}, "O8": {"Vzz_1e21_V_per_m2": 5.41, "asymmetry": 0.46, "isotope": "17O", "quadrupole_coupling_size_MHz": 3.35, "highest_NQR_line_MHz": 0.966}, "O9": {"Vzz_1e21_V_per_m2": 5.38, "asymmetry": 0.33, "isotope": "17O", "quadrupole_coupling_size_MHz": 3.33, "highest_NQR_line_MHz": 0.98}, "O10": {"Vzz_1e21_V_per_m2": -4.82, "asymmetry": 0.93, "isotope": "17O", "quadrupole_coupling_size_MHz": 2.98, "highest_NQR_line_MHz": 0.797}, "O11": {"Vzz_1e21_V_per_m2": 4.01, "asymmetry": 0.11, "isotope": "17O", "quadrupole_coupling_size_MHz": 2.48, "highest_NQR_line_MHz": 0.742}, "O12": {"Vzz_1e21_V_per_m2": 4.91, "asymmetry": 0.9, "isotope": "17O", "quadrupole_coupling_size_MHz": 3.04, "highest_NQR_line_MHz": 0.816}, "O13": {"Vzz_1e21_V_per_m2": 4.09, "asymmetry": 0.37, "isotope": "17O", "quadrupole_coupling_size_MHz": 2.53, "highest_NQR_line_MHz": 0.74}, "O14": {"Vzz_1e21_V_per_m2": 4.05, "asymmetry": 0.71, "isotope": "17O", "quadrupole_coupling_size_MHz": 2.51, "highest_NQR_line_MHz": 0.696}, "O15": {"Vzz_1e21_V_per_m2": 4.07, "asymmetry": 0.6, "isotope": "17O", "quadrupole_coupling_size_MHz": 2.52, "highest_NQR_line_MHz": 0.712}}}, "structure": {"cell": {"a": 6.721, "b": 7.724, "c": 11.846, "alpha": 105.5, "beta": 92.39, "gamma": 93.79}, "sites": [["Ca", "2i", 0.1348, 0.0464, 0.192], ["Mn", "2i", 0.299, 0.3051, 0.4781], ["Mn", "2i", 0.3126, 0.4924, 0.7708], ["Mn", "2i", 0.3752, 0.683, 0.0552], ["Mn", "2i", 0.4671, 0.8828, 0.3517], ["Si", "2i", 0.0026, 0.7794, 0.3748], ["Si", "2i", 0.1377, 0.2705, 0.9704], ["Si", "2i", 0.2087, 0.4616, 0.2389], ["Si", "2i", 0.2533, 0.7466, 0.5896], ["Si", "2i", 0.3446, 0.9268, 0.8459], ["O", "2i", 0.0165, 0.5795, 0.2794], ["O", "2i", 0.0532, 0.7431, 0.5045], ["O", "2i", 0.0816, 0.7422, 0.0879], ["O", "2i", 0.1316, 0.3177, 0.1131], ["O", "2i", 0.1577, 0.9298, 0.352], ["O", "2i", 0.1985, 0.0563, 0.9354], ["O", "2i", 0.1994, 0.8638, 0.7222], ["O", "2i", 0.2354, 0.2017, 0.6313], ["O", "2i", 0.2467, 0.3269, 0.317], ["O", "2i", 0.3071, 0.5525, 0.6003], ["O", "2i", 0.3093, 0.4007, 0.9359], ["O", "2i", 0.3861, 0.7524, 0.8893], ["O", "2i", 0.3949, 0.6005, 0.2314], ["O", "2i", 0.4409, 0.8436, 0.5407], ["O", "2i", 0.4622, 0.9545, 0.1769]], "relaxed_in": "r²SCAN+U (U = 1.7 eV on Mn)", "starting_structure": "a measured one from the Crystallography Open Database"}, "ground_state": {"method": "r²SCAN+U", "program": "dft", "energy_above_hull_meV_per_atom": 0, "magnetic_order": "ferrimagnetic"}, "notes_on_the_results": {"notes": ["By Löwdin's projections, Mn1's d orbitals hold 5.22 electrons, and dxy + dx²−y² − (dxz + dyz)/2 − dz² is +0.04, with z along the axis of Vzz; Mn3's d orbitals hold 5.20 electrons, and dxy + dx²−y² − (dxz + dyz)/2 − dz² is +0.01, with z along the axis of Vzz; Mn4's d orbitals hold 5.20 electrons, and dxy + dx²−y² − (dxz + dyz)/2 − dz² is +0.02, with z along the axis of Vzz. These counts move charge from anions to cations, so they compare only between sites with like neighbours, and to about 0.03 electron. A positive imbalance makes Vzz more positive, but uneven p orbitals, which aren't counted, often outweigh it.", "Where the asymmetry is near 1, Vzz's sign and axis say little."]}, "run_times": {"this_property": ["r²SCAN+U single point with electric field gradients (50 atoms, 90 k-points, spin-polarised): 4.0 min on 16 vCPUs (AMD EPYC).", "r²SCAN+U single point (50 atoms, 90 k-points, spin-polarised): 5.9 min on 16 vCPUs (AMD EPYC).", "Together these used 2.6 vCPU-hours."]}}